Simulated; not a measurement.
{"formula": "SrSc2Te4", "space_group": "Pnma", "property": "orbital make-up of the electronic states", "method": {"name": "r²SCAN+rVV10, with Löwdin's projections of the states", "program": "our DFT code", "known_error": "In our tests on 61 crystals, our DFT code and VASP agreed within 0.05 eV on a centre and 1 point on a share nine times in ten, but another choice of orbitals often changes a share by 10 to 60% of itself, and typically moves a centre by 0.1 eV, or by 0.3 for an early metal's d and 0.7 for a metal's p."}, "notes": ["Our DFT code projects the states on free atoms' orbitals, made orthogonal by Löwdin's method, and our own script averages over energy, so counts and shares are approximate.", "A shell's centre is the mean energy of the middle 80% of its filled states, over all its element's atoms, and its marks are the means around their 10% and 90% points. Its count includes its share of the bonds, so a formally empty shell has one too.", "Energies are from the valence-band top, and states are counted down to −17 eV. A shell may have gaps between its marks, so its centre is a mean and needn't be a level. Weight in a distant band can pull a mark far out, and the centre too.", "The shares of the highest filled and the lowest empty state are means over any states that are degenerate with them. Those within 0.3 eV can differ, since a flatter band nearby can outweigh that state.", "The rest of the states lies in shells that aren't named, such as most elements' outer s, or in no orbital, as between the atoms. Most metals' empty p shells aren't projected on, so their neighbours' counts and shares take in part of that weight.", "The empty d shell of Sr is projected on for the shares, and not for the counts.", "The d shells of Sr and Sc are wide enough to take in part of the neighbours' states, so their weight in the filled states can be too high.", "These states are calculated without spin–orbit coupling, which would split Te 5p.", "The remaining notes are on the crystal's structure and ground state.", "Without spin–orbit coupling, a narrow gap in r²SCAN+rVV10 of a compound of Sb, Te, Hg or Tl can be too wide as well as too narrow.", "With spin–orbit coupling a gap in r²SCAN+rVV10 is usually too narrow, so it needn't be nearer the real one than the gap without."], "caution": "The crystal's structure or ground state is in some doubt; see the notes after the results.", "structure": {"cell": {"a": 13.203, "b": 4.229, "c": 15.368}, "sites": [["Sr", "4c", 0.238, 0.25, 0.1729], ["Sc", "4c", 0.0536, 0.25, 0.3883], ["Sc", "4c", 0.0845, 0.25, 0.9059], ["Te", "4c", 0.0933, 0.25, 0.5735], ["Te", "4c", 0.2981, 0.25, 0.8424], ["Te", "4c", 0.3757, 0.25, 0.5324], ["Te", "4c", 0.4682, 0.25, 0.2857]], "relaxed_in": "r²SCAN+rVV10", "starting_structure": "a calculated one from the Materials Project"}, "values": {"filled_shells": {"Sc 3d": {"electrons_per_atom": 1.7, "centre_eV": null, "lower_mark_eV": null, "upper_mark_eV": -1.2}, "Te 5s": {"electrons_per_atom": 1.8, "centre_eV": -10.81, "lower_mark_eV": -11.4, "upper_mark_eV": -10.0}, "Te 5p": {"electrons_per_atom": 4.9, "centre_eV": -2.41, "lower_mark_eV": -3.9, "upper_mark_eV": -1.0}}, "shares_within_0.3_eV_of_the_valence_band_top_percent": {"Te 5p": 89, "Sc 3d": 7, "Sr 4d": 1, "the rest": 2}, "shares_within_0.3_eV_of_the_conduction_band_bottom_percent": {"Sc 3d": 77, "Sr 4d": 11, "Te 5p": 4, "the rest": 8}, "shares_of_the_highest_filled_state_percent": {"Te 5p": 92, "Sc 3d": 5, "Sr 4d": 1, "the rest": 2}, "shares_of_the_lowest_empty_state_percent": {"Sc 3d": 72, "Sr 4d": 17, "Te 5p": 2, "the rest": 10}}, "ground_state": {"method": "r²SCAN+rVV10", "program": "our DFT code", "energy_above_hull_meV_per_atom": 0, "magnetic_order": "none"}, "notes_on_the_results": {"notes": ["Part of Sc 3d lies far down, among the s bands, which pull its lower mark down to −7.0 eV, and can pull its centre too, which comes out at −2.39 eV, so neither is given as a value.", "The remaining notes are on the crystal's structure and ground state.", "The ground state's band edges weren't searched for again with spin–orbit coupling, so its gap with that may be too wide."]}, "run_times": {"this_property": ["Our DFT code, r²SCAN+rVV10 single point with density of states, 2 runs (28 atoms, 63 k-points, 260-point k-mesh for the density of states): 3.8 to 3.9 min each on 16 vCPUs (AMD EPYC).", "Of these, the runs added for the analysis of the shells (methods run: r²SCAN+rVV10) used 61 vCPU-minutes.", "Of these, the runs added for the analysis of the band edges (methods run: r²SCAN+rVV10) used 63 vCPU-minutes.", "A calculation may also rest on runs that weren't added for it."]}}